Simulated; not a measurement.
{"formula": "Ti3InN", "space_group": "Pm-3m", "property": "vacancy", "of": {"defect": "Ti vacancy", "charge": 0}, "method": {"name": "r²SCAN supercell, relaxed in a fixed cell", "program": "dft", "known_error": "In 25 pure metals the vacancy's energy was 0.3 eV from the measured one on average and up to 1.1 eV off; no alloy or metallic compound was checked, and of magnetic compounds only two oxides, whose O vacancies were 0.3 and 0.9 eV too high."}, "notes": ["It is in an antiferromagnetic supercell of 60 atoms that repeats every 9.5 Å.", "In the compound the chemical potential of Ti is at most its element's, and wherever it is lower, the vacancy costs less by as much.", "The remaining notes are on the crystal's structure and ground state.", "A real form can lie above another if it is made at high pressure or temperature. DFT can also misrank two forms, as r²SCAN puts rutile above anatase, and hcp Co above bcc."], "caution": "The crystal's structure or ground state is in some doubt; see the notes after the results.", "values": {"formation_energy_with_its_atom_put_in_its_element_eV": 1.43, "the_same_with_no_atom_moved_eV": 1.64, "element_as": "ω-Ti (space group P6/mmm, lower in r²SCAN than its usual form)", "change_of_net_moment_muB": 2.0}, "structure": {"cell": {"a": 4.194}, "sites": [["Ti", "3c", 0, 0.5, 0.5], ["In", "1a", 0, 0, 0], ["N", "1b", 0.5, 0.5, 0.5]], "relaxed_in": "r²SCAN", "starting_structure": "a calculated one from the Materials Project"}, "ground_state": {"method": "r²SCAN", "program": "dft", "energy_above_hull_meV_per_atom": 28, "magnetic_order": "antiferromagnetic"}, "notes_on_the_results": {"notes": ["A magnetic order or a slight distortion makes its Ti atoms unlike, and this is the cheapest that was calculated.", "Relaxing moves the nearest atoms: 2 N by 0.01 Å outwards on average.", "A learned potential (PET-OMat) gave DFT its first guesses, and found no other low minimum by pushing the atoms around this vacancy. Also relaxed: another Ti, 0.24 eV higher (its largest move is Ti's 0.09 Å). That comparison is only on the relaxation's coarser k-points.", "The remaining notes are on the crystal's structure and ground state.", "The crystal lies 28 meV per atom above another structure of this formula, one from OQMD in space group Cmcm.", "DFT often gives a metal weak moments that the real one lacks, so this one's may not be real.", "In its magnetic order, a distortion strains the crystal by up to 2.8% and shifts atoms by up to 0.02 Å, which is averaged out in the structure that is given."]}, "run_times": {"this_property": ["The learned potential PET-OMat, relaxations of a supercell with a vacancy (59 atoms, 2 defect positions): 28 s on 16 vCPUs (AMD EPYC).", "r²SCAN relaxation in a fixed cell, 3 runs (3×3×3 k-mesh, spin-polarised): from 2.1 min (60 atoms, 4 steps) to 3.2 min (59 atoms, 5 steps) on 16 vCPUs (AMD EPYC), summing to 8.5 min.", "r²SCAN single point, 4 runs (spin-polarised): from 79 s (10 atoms, 960 k-points) to 8.4 min (59 atoms, 160 k-points) on 16 vCPUs (AMD EPYC), summing to 13 min.", "r²SCAN single point (10 atoms, 162 k-points, spin-polarised): 32 s on 4 vCPUs (AMD EPYC).", "Together these used 5.9 vCPU-hours.", "Its runs, timed or not, include those on the perfect crystal, but not any shared ones behind its element's energy."]}}